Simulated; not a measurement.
{"formula": "K2ReH9", "space_group": "P-62m", "property": "the gap and the moments in a hybrid functional", "method": {"name": "a hybrid functional, starting from the crystal as relaxed in r²SCAN", "program": "dft", "settings": {"hybrid": "B3LYP"}, "run_in": "B3LYP", "as_run": ["The DFT code calculated the crystal as relaxed in r²SCAN, with no atom moved, in B3LYP, which has 20% exact exchange at every range, with parameters fitted to molecules."], "in_general": "Bands and any moments are made self-consistent in the hybrid from the ground state's magnetic order, with atoms held and without spin–orbit coupling. The less a crystal screens, the more exact exchange it needs. In our tests against 125 nonmagnetic solids' measured gaps, HSE06 was mostly nearer where PBE0 gave under 5 eV, which averaged 0.5 too wide. PBE0 was nearer above. Beyond 6.5 eV both fell short. The DFT code gives the levels and the moments, and our own scripts find the band edges among them."}, "notes": ["The DFT code calculated the crystal as relaxed in r²SCAN, with no atom moved, in B3LYP, which has 20% exact exchange at every range, with parameters fitted to molecules."], "values": {"band_gap_by_B3LYP_in_eV": 6.85}, "structure": {"cell": {"a": 9.508, "c": 5.516}, "sites": [["K", "3f", 0.408, 0, 0], ["K", "3g", 0.7372, 0, 0.5], ["Re", "1a", 0, 0, 0], ["Re", "2d", "1/3", "2/3", 0.5], ["H", "3f", 0.8241, 0, 0], ["H", "6i", 0.1271, 0, 0.2155], ["H", "6k", 0.1435, 0.51, 0.5], ["H", "12l", 0.2228, 0.6909, 0.2786]], "relaxed_in": "r²SCAN", "starting_structure": "a measured one from the Crystallography Open Database"}, "notes_on_the_results": {"notes": ["Band gap (B3LYP): 6.85 eV, indirect, from L to K. The least direct gap is 6.93 eV, at H. r²SCAN's own gap is 5.66 eV, and its least direct gap is 5.75 eV."]}, "run_times": {"this_calculation": ["B3LYP single point with band energies (36 atoms, 16 k-points, bands at 2 k-points): 22 s on 16 vCPUs (AMD EPYC)."]}}